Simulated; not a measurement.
{"formula": "C26H18Cl2N2Pd", "space_group": "P-1", "property": "Bader charges", "method": {"name": "r²SCAN+rVV10, with Bader's analysis of the density", "program": "our DFT code", "known_error": "In our tests on over 100 crystals, our DFT code's and VASP's mean charges of an element differed by 0.01 e in the median, and by about 0.3 e at most, in perchlorates, where our DFT code's match a calculation with all the electrons."}, "notes": ["Sites are numbered by element in the order of the structure's list, and are given only where an element's atoms differ by 0.05 e or more.", "A Bader charge is not an oxidation state: in a salt it's usually smaller, and in an alloy it also counts how the atoms share the space.", "Our own script averages the atoms' charges, and gives any maximum of the density on a bond between two like atoms of a non-metal or metalloid to those atoms."], "caution": "The crystal's structure or ground state is in some doubt; see the notes after the results.", "structure": {"cell": {"a": 8.034, "b": 8.832, "c": 8.964, "alpha": 66.47, "beta": 75.54, "gamma": 67.21}, "sites": [["N", "2i", 0.1019, 0.7574, 0.9765], ["H", "2i", 0.0488, 0.3175, 0.5233], ["H", "2i", 0.1293, 0.0062, 0.2308], ["H", "2i", 0.1627, 0.4299, 0.667], ["H", "2i", 0.1968, 0.0419, 0.4667], ["H", "2i", 0.1917, 0.7664, 0.2344], ["H", "2i", 0.3196, 0.3076, 0.9099], ["H", "2i", 0.3968, 0.5235, 0.4254], ["H", "2i", 0.4564, 0.7665, 0.6134], ["H", "2i", 0.48, 0.1914, 0.1534], ["Pd", "1a", 0, 0, 0], ["C", "2i", 0.0163, 0.3068, 0.4185], ["C", "2i", 0.0619, 0.7352, 0.85], ["C", "2i", 0.0632, 0.1273, 0.256], ["C", "2i", 0.101, 0.5557, 0.6843], ["C", "2i", 0.1007, 0.1481, 0.3861], ["C", "2i", 0.1428, 0.5717, 0.821], ["C", "2i", 0.216, 0.6221, 0.0811], ["C", "2i", 0.2598, 0.4329, 0.9286], ["C", "2i", 0.2564, 0.6418, 0.2157], ["C", "2i", 0.2983, 0.4546, 0.0601], ["C", "2i", 0.3707, 0.5047, 0.3223], ["C", "2i", 0.4172, 0.3163, 0.1724], ["C", "2i", 0.4528, 0.3401, 0.3012], ["Cl", "2i", 0.227, 0.0819, 0.8026]], "relaxed_in": "r²SCAN+rVV10", "starting_structure": "a measured one from the Crystallography Open Database"}, "values": {"mean_charges_e": {"N": -1.24, "H": 0.07, "Pd": 0.74, "C": 0.06, "Cl": -0.57}, "charges_of_unlike_sites_e": {"H1": 0.08, "H2": 0.05, "H3": 0.09, "H4": 0.07, "H5": 0.06, "H6": 0.1, "H7": 0.05, "H8": 0.06, "H9": 0.1, "C1": -0.02, "C2": 0.5, "C3": -0.02, "C4": -0.05, "C5": -0.02, "C6": 0.0, "C7": 0.51, "C8": -0.03, "C9": -0.02, "C10": 0.01, "C11": -0.03, "C12": -0.03, "C13": -0.02}, "mean_basin_volumes_Å3": {"N": 11.5, "H": 6.5, "Pd": 16.7, "C": 10.3, "Cl": 33.1}}, "ground_state": {"method": "r²SCAN+rVV10", "program": "our DFT code", "energy_above_hull_meV_per_atom": 202, "magnetic_order": "none"}, "notes_on_the_results": {"notes": ["The basins leave out 8% of the cell, where the density is under 0.001 electrons per bohr³.", "The remaining notes are on the crystal's structure and ground state.", "In our tests on crystals of molecules, so narrow a gap in r²SCAN+rVV10 was typically 25 to 40% narrower than HSE06's."]}, "run_times": {"this_property": ["Our DFT code, r²SCAN+rVV10 single point with Bader charges (49 atoms, 80 k-points): 51 s on 16 vCPUs (Intel Xeon)."]}}